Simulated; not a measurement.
{"series": "added Cl (1 for each (1×1) cell), on bare (111) faces of the class: group IV", "what_changes": "the material, and with it the slab's cell and thickness", "about": "These values are gathered from the members' own records, and the series may have further members that aren't given here. A pair of members is compared in the methods that have both. The methods disagree on it if two put it in opposite orders, each by more than any stated margin, and it's otherwise too close to tell if one is within that margin. Signs are counted likewise. A percentage is null where the mean size is within the margin. Agreement between methods doesn't show that they're right.", "quantities": [{"quantity": "the mean energy of 1/2 Cl₂(g) → Cl(surface), in eV", "methods_and_checks": ["r²SCAN+rVV10, on the lowest structures that a search on learned potentials and DFT's relaxations found. A mean or a change counts from the starting surface. RPBE, rev-vdW-DF2 and HSE06 are single points on the r²SCAN+rVV10 structures and lattice, and of those only rev-vdW-DF2 has dispersion. The cell keeps the untreated lattice, so a modified layer can be strained. Energies have no zero-point, thermal or spin–orbit terms, and none is a barrier. Against measurements, r²SCAN+rVV10 overbound atoms on metals by a mean 12% of their bonds (28% for halogens), where RPBE erred by 5%, and its shifts of levels were off by 38%. Both missed our marks. No binding energy was checked on a semiconductor."], "members": [{"member": "bare Ge(111), with adatoms and rest atoms (2×2), at 7.2 per nm²", "note": "Back bonds broken in the cell: 9. Added atoms that lie beneath a neighbour: 0. Atoms other than H, N, O, S and halogens that lie over 1.2 Å from the starting places that they best match: 3 Ge (up to 3.4 Å). New bonds among the surface's own atoms: 2 Ge–Ge.", "r²SCAN+rVV10": -2.21, "RPBE": -1.67, "rev-vdW-DF2": -1.95, "HSE06": -2.01}, {"member": "bare Si(111), with adatoms and rest atoms (2×2), at 7.8 per nm²", "note": "Back bonds broken in the cell: 10. Added atoms that lie beneath a neighbour: 0. Atoms other than H, N, O, S and halogens that lie over 1.2 Å from the starting places that they best match: 3 Si (up to 5.4 Å). New bonds among the surface's own atoms: 4 Si–Si.", "r²SCAN+rVV10": -2.72, "RPBE": -2.2, "rev-vdW-DF2": -2.5, "HSE06": -2.54}], "agreement": {"margin": 0.03, "all methods": {"on_each_member's_sign": {"agree": 2, "disagree": 0}, "on_each_pair's_order": {"agree": 1, "disagree": 0}}, "RPBE against r²SCAN+rVV10": {"on_each_member's_sign": {"agree": 2, "disagree": 0}, "on_each_pair's_order": {"agree": 1, "disagree": 0}, "mean_difference": 0.53, "mean_absolute_difference_as_percent_of_the_mean_size": 21.5, "mean_absolute_difference_in_changes_between_members_as_percent_of_their_mean_size": 3.9}, "rev-vdW-DF2 against r²SCAN+rVV10": {"on_each_member's_sign": {"agree": 2, "disagree": 0}, "on_each_pair's_order": {"agree": 1, "disagree": 0}, "mean_difference": 0.24, "mean_absolute_difference_as_percent_of_the_mean_size": 9.7, "mean_absolute_difference_in_changes_between_members_as_percent_of_their_mean_size": 7.8}, "HSE06 against r²SCAN+rVV10": {"on_each_member's_sign": {"agree": 2, "disagree": 0}, "on_each_pair's_order": {"agree": 1, "disagree": 0}, "mean_difference": 0.19, "mean_absolute_difference_as_percent_of_the_mean_size": 7.7, "mean_absolute_difference_in_changes_between_members_as_percent_of_their_mean_size": 3.9}}}, {"quantity": "the rise of the vacuum level over the slab's inside, in eV", "methods_and_checks": ["r²SCAN+rVV10, on the lowest structures that a search on learned potentials and DFT's relaxations found. A mean or a change counts from the starting surface. RPBE, rev-vdW-DF2 and HSE06 are single points on the r²SCAN+rVV10 structures and lattice, and of those only rev-vdW-DF2 has dispersion. The cell keeps the untreated lattice, so a modified layer can be strained. Energies have no zero-point, thermal or spin–orbit terms, and none is a barrier. Against measurements, r²SCAN+rVV10 overbound atoms on metals by a mean 12% of their bonds (28% for halogens), where RPBE erred by 5%, and its shifts of levels were off by 38%. Both missed our marks. No binding energy was checked on a semiconductor. A rebuilt layer's shift of levels depends on the structure that its search ended in, which all the methods share. In 76 such layers a second search moved it by a mean 22% (0.24 eV) in r²SCAN+rVV10, and by up to 2 eV, with a change of sign. It moved 78 plain overlayers' shifts by a mean 4%, and seven of those by 0.05 to 0.5 eV."], "members": [{"member": "bare Ge(111), with adatoms and rest atoms (2×2), at 7.2 per nm²", "r²SCAN+rVV10": 1.14, "RPBE": 1.17, "rev-vdW-DF2": 1.16, "HSE06": 1.28}, {"member": "bare Si(111), with adatoms and rest atoms (2×2), at 7.8 per nm²", "r²SCAN+rVV10": 0.82, "RPBE": 0.81, "rev-vdW-DF2": 0.84, "HSE06": 0.98}], "agreement": {"margin": 0.03, "all methods": {"on_each_member's_sign": {"agree": 2, "disagree": 0}, "on_each_pair's_order": {"agree": 1, "disagree": 0}}, "RPBE against r²SCAN+rVV10": {"on_each_member's_sign": {"agree": 2, "disagree": 0}, "on_each_pair's_order": {"agree": 1, "disagree": 0}, "mean_difference": 0.01, "mean_absolute_difference_as_percent_of_the_mean_size": 2.0, "mean_absolute_difference_in_changes_between_members_as_percent_of_their_mean_size": 12.5}, "rev-vdW-DF2 against r²SCAN+rVV10": {"on_each_member's_sign": {"agree": 2, "disagree": 0}, "on_each_pair's_order": {"agree": 1, "disagree": 0}, "mean_difference": 0.02, "mean_absolute_difference_as_percent_of_the_mean_size": 2.0, "mean_absolute_difference_in_changes_between_members_as_percent_of_their_mean_size": 0.0}, "HSE06 against r²SCAN+rVV10": {"on_each_member's_sign": {"agree": 2, "disagree": 0}, "on_each_pair's_order": {"agree": 1, "disagree": 0}, "mean_difference": 0.15, "mean_absolute_difference_as_percent_of_the_mean_size": 15.3, "mean_absolute_difference_in_changes_between_members_as_percent_of_their_mean_size": 6.2}}}]}